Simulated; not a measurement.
{"formula": "MnGeCl4", "space_group": "C2/m", "property": "effective masses", "method": {"name": "r²SCAN+U+rVV10 without spin–orbit coupling or phonons, as the bare bands' conductivity masses, averaged over each edge's carriers at 300 K", "program": "The DFT code and BoltzTraP2 26.3.1", "known_error": "We have no test on magnets, whose masses depend strongly on the functional and the U."}, "notes": ["The layers lie in the bc plane.", "A carrier's mass is the harmonic mean over directions.", "The distance to the next band is the least at one k-point, among the states within 0.1 eV of the edge.", "The moments are held in their order, which a real crystal may have lost at 300 K. Another order, even of nearly the same energy, can halve or double a heavy mass.", "These masses can depend strongly on the U, and with the same U two codes differed by a quarter in one of our tests. Real carriers in such a crystal may hop as small polarons, which are left out.", "The remaining notes are on the crystal's structure and ground state.", "In our tests on five chlorides and bromides, the gap in r²SCAN with a U was up to 1.5 eV too narrow.", "r²SCAN+U+rVV10 can choose the wrong magnetic order, or give one to a crystal that really has none."], "caution": "The crystal's structure or ground state is in some doubt; see the notes after the results.", "values": {"electron_mass_mₑ": 0.75, "electron_masses_by_direction_mₑ": {"along b": 0.45, "along c": 0.58, "normal to the bc plane": 15}, "electron_mass_within_layers_mₑ": 0.51, "electron_density_of_states_mass_mₑ": 1.7, "effective_density_of_conduction_states_at_300_K_per_cm3": 5.4e+19, "distance_to_the_next_conduction_band_of_its_spin_eV": 0.28, "hole_mass_mₑ": 2.0, "hole_masses_by_direction_mₑ": {"at 3° from the normal to the ab plane": 1.4, "along b": 2.0, "at 3° from a": 3.8}, "hole_mass_within_layers_mₑ": 1.6, "hole_density_of_states_mass_mₑ": 3.2, "effective_density_of_valence_states_at_300_K_per_cm3": 1.4e+20, "distance_to_the_next_valence_band_of_its_spin_eV": 0.03}, "structure": {"cell": {"a": 11.806, "b": 3.766, "c": 6.627, "beta": 100.91}, "sites": [["Mn", "2a", 0, 0, 0], ["Ge", "2d", 0, 0.5, 0.5], ["Cl", "4i", 0.1245, 0, 0.3587], ["Cl", "4i", 0.38, 0, 0.1156]], "relaxed_in": "r²SCAN+U+rVV10 (U = 1.7 eV on Mn)", "starting_structure": "a calculated one from the Alexandria database"}, "ground_state": {"method": "r²SCAN+U+rVV10", "program": "dft", "energy_above_hull_meV_per_atom": 48, "magnetic_order": "antiferromagnetic", "kind_of_order_is_decided_in_this_method": false}, "notes_on_the_results": {"notes": ["The magnetic cell is twice as large as the crystal's primitive cell. That folds the bands, so the next band can be the same one, brought from another wavevector.", "The remaining notes are on the crystal's structure and ground state.", "The magnetic order is undecided, since the lowest states are too close to rank with confidence.", "The gap depends on the order: in r²SCAN+U+rVV10 and on the same k-points, another state, with a net moment of 5.0 μB per formula unit, has a gap that is 0.07 eV narrower."]}, "run_times": {"this_property": ["r²SCAN+U+rVV10 single point with band energies, 6 runs (12 atoms, 144 k-points, spin-polarised): from 17 s (bands at 2 k-points) to 60 s (bands at 296 k-points) on 16 vCPUs (Intel Xeon), summing to 3.6 min.", "BoltzTraP2, band interpolation and Boltzmann transport (12 atoms, 12 bands, 581 irreducible k-points): 9 s on 4 vCPUs (AMD EPYC).", "Together these used 59 vCPU-minutes."]}}